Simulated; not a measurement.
{"formula": "ZrPd9Ga2", "space_group": "P4/mmm", "property": "plasma frequency and Fermi velocity", "method": {"name": "r²SCAN", "program": "The DFT code and BoltzTraP2 26.3.1", "known_error": "In our tests on 28 metals, its plasma frequencies missed the measured ones by 13% in the median and were mostly too high, most of all in the magnets Fe and FeSn, at 1.7 and 2.6 times the measured."}, "notes": ["BoltzTraP2 interpolated the bands from 702 irreducible k-points. The sums over the Fermi surface are at 300 K, without spin–orbit coupling. The plasma frequency is Drude's, unscreened. All electrons are taken to have one mean free path λ, which isn't calculated. Correlations that make electrons heavier are left out."], "values": {"plasma_frequency_eV": 3.3, "rms_fermi_velocity_1e5_m_per_s": 3.42, "resistivity_times_mean_free_path_1e-16_ohm_m2": 18.5, "lowest_plasma_frequency_eV": 2.7, "highest_plasma_frequency_eV": 3.56, "resistivity_times_mean_free_path_along_best_axis_1e-16_ohm_m2": 17.6, "resistivity_times_mean_free_path_along_worst_axis_1e-16_ohm_m2": 20.6}, "structure": {"cell": {"a": 3.958, "c": 11.586}, "sites": [["Zr", "1a", 0, 0, 0], ["Pd", "1c", 0.5, 0.5, 0], ["Pd", "2e", 0, 0.5, 0.5], ["Pd", "2h", 0.5, 0.5, 0.3356], ["Pd", "4i", 0, 0.5, 0.1722], ["Ga", "2g", 0, 0, 0.3419]], "relaxed_in": "r²SCAN", "starting_structure": "a calculated one from the Alexandria database"}, "ground_state": {"method": "r²SCAN", "program": "dft", "energy_above_hull_meV_per_atom": 23, "magnetic_order": "none"}, "notes_on_the_results": {"notes": ["The plasma frequency is 3.56 eV in the ab plane and 2.70 along c, with a root mean square of 3.30. On their own k-mesh, these sums have 0.54 states per eV and atom at the Fermi level.", "The resistivity times λ is 17.6 × 10⁻¹⁶ Ω m² in the ab plane and 20.6 along c, with a harmonic mean of 18.5."]}, "run_times": {"this_property": ["r²SCAN single point with band energies (12 atoms, 256 k-points, bands at 56 k-points): 22 s on 4 vCPUs (AMD EPYC).", "r²SCAN single point with band energies, 6 runs (12 atoms, 256 k-points): from 12 s (bands at 126 k-points) to 23 s (bands at 702 k-points) on 16 vCPUs (AMD EPYC), summing to 1.9 min.", "BoltzTraP2, band interpolation and Boltzmann transport, 4 runs (12 atoms, 10 bands): from 4 s (56 irreducible k-points) to 8 s (702 irreducible k-points) on 4 vCPUs (AMD EPYC), summing to 21 s.", "Together these used 33 vCPU-minutes."]}}